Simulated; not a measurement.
{"formula": "TiCr2", "space_group": "P6_3/mmc", "property": "plasma frequency and Fermi velocity", "method": {"name": "r²SCAN", "program": "The DFT code and BoltzTraP2 26.3.1", "known_error": "In our tests on 28 metals, its plasma frequencies missed the measured ones by 13% in the median and were mostly too high, most of all in the magnets Fe and FeSn, at 1.7 and 2.6 times the measured."}, "notes": ["BoltzTraP2 interpolated the bands from 280 irreducible k-points. The sums over the Fermi surface are at 300 K, without spin–orbit coupling. The plasma frequency is Drude's, unscreened. All electrons are taken to have one mean free path λ, which isn't calculated. Correlations that make electrons heavier are left out.", "The remaining notes are on the crystal's structure and ground state.", "A real form can lie above another if it is made at high pressure or temperature. DFT can also misrank two forms, as r²SCAN puts rutile above anatase, and hcp Co above bcc.", "r²SCAN puts the magnetic metals Cr, Fe and Co too low in energy beside many of their compounds, so one that has been made can seem unstable, most of all where that element is among its competing phases."], "caution": "The crystal's structure or ground state is in some doubt; see the notes after the results.", "structure": {"cell": {"a": 4.856, "c": 7.784}, "sites": [["Ti", "4f", "1/3", "2/3", 0.0604], ["Cr", "2a", 0, 0, 0], ["Cr", "6h", 0.8301, 0.6602, 0.25]], "relaxed_in": "r²SCAN", "starting_structure": "a measured one from the Crystallography Open Database"}, "values": {"plasma_frequency_eV": 3.64, "rms_fermi_velocity_1e5_m_per_s": 3.55, "resistivity_times_mean_free_path_1e-16_ohm_m2": 13.7, "lowest_plasma_frequency_eV": 3.42, "highest_plasma_frequency_eV": 3.75, "resistivity_times_mean_free_path_along_best_axis_1e-16_ohm_m2": 13.6, "resistivity_times_mean_free_path_along_worst_axis_1e-16_ohm_m2": 13.8}, "ground_state": {"method": "r²SCAN", "program": "dft", "energy_above_hull_meV_per_atom": 103, "magnetic_order": "none"}, "notes_on_the_results": {"notes": ["The plasma frequency is 3.75 eV in the ab plane and 3.42 along c, with a root mean square of 3.64.", "The resistivity times λ is 13.6 × 10⁻¹⁶ Ω m² in the ab plane and 13.8 along c, with a harmonic mean of 13.7.", "The remaining notes are on the crystal's structure and ground state.", "Its volume ends 6% smaller than in the measured structure from which it began, which is beyond the usual error.", "Another structure of this formula, one from the Materials Project in space group Fd-3m, lies 21 meV per atom below the crystal."]}, "run_times": {"this_property": ["r²SCAN single point with band energies (12 atoms, 320 k-points, bands at 56 k-points): 14 s on 4 vCPUs (AMD EPYC).", "r²SCAN single point with band energies, 4 runs (12 atoms, 320 k-points): from 10 s (bands at 120 k-points) to 19 s (bands at 320 k-points) on 16 vCPUs (AMD EPYC), summing to 52 s.", "BoltzTraP2, band interpolation and Boltzmann transport, 3 runs (12 atoms, 11 bands): from 5 s (56 irreducible k-points) to 6 s (280 irreducible k-points) on 4 vCPUs (AMD EPYC), summing to 16 s.", "Together these used 16 vCPU-minutes."]}}